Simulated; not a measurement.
{"formula": "Cs4Pm3TmS8", "space_group": "R-3m", "property": "band gap", "method": {"name": "HSE06, without phonons or spin–orbit coupling", "program": "our DFT code", "known_error": "In our tests on six semiconductors with 4f electrons in the core, HSE06's gap was narrower than the measured one, mostly an edge of absorption, by 0.35 eV on average and by up to 0.6."}, "notes": ["Whether the gap is direct is left open, since the calculated cell is nearly 4 copies of a smaller one, whose bands it folds together.", "Real 4f levels can lie within the gap, and absorb light below it.", "The remaining notes are on the crystal's structure and ground state.", "Pm and Tm are calculated as trivalent, with their 4f electrons held in the core, so those moments and levels are left out. Their PAW files are pslibrary's, regenerated with an added f projector that was set by agreement with VASP.", "Tm's empty 4f level may really lie below the conduction band, and narrow the gap."], "structure": {"cell": {"a": 8.261, "c": 24.122}, "sites": [["Cs", "3a", 0, 0, 0], ["Cs", "9e", 0.5, 0, 0], ["Pm", "9d", 0.5, 0, 0.5], ["Tm", "3b", 0, 0, 0.5], ["S", "6c", 0, 0, 0.2295], ["S", "18h", 0.1619, 0.8381, 0.5616]], "relaxed_in": "r²SCAN+rVV10", "starting_structure": "a calculated one from the Alexandria database"}, "values": {"band_gap_eV": 2.96, "gap_type": null, "least_direct_gap_eV": null}, "ground_state": {"method": "r²SCAN+rVV10", "program": "our DFT code", "energy_above_hull_meV_per_atom": 8, "band_gap_eV": 2.37, "magnetic_order_without_4f_moments": "none"}, "run_times": {"this_property": ["Our DFT code, HSE06 single point with band energies (16 atoms, 25 k-points, bands at 3 k-points): 3.0 min on 16 vCPUs (Intel Xeon)."]}}